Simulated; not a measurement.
{"film": "amorphous In–Ga–Zn oxide (In:Ga:Zn = 1:1:2)", "defect": "one added H", "series": "Added H atoms in amorphous In–Ga–Zn oxide (In:Ga:Zn = 1:1:2), from site to site", "method": "Plane-wave PAW DFT in our DFT code, at the one k-point (¼, ¼, ¼) and at the film's own fixed lattice. r²SCAN found the structures, with the middle of a smooth cutoff at 330 eV in the searches and then at 540 eV. HSE06, DD-PBE0 and HISS are single points at those structures, at 510 eV. DD-PBE0 has 1/ε∞ = 0.28 of exact exchange, by the film's calculated ε∞, and HISS is a double range-separated hybrid. An even number of electrons was relaxed without spin, and then tested for a lower magnetic state in r²SCAN, but in the hybrids only at saddles with a narrow gap. \"HSE06, relaxed\" is no single point, but has each structure converged again in HSE06. At each charge DFT relaxed starting structures about the site, and for a full shell that stayed there a learned potential proposed more. The lowest form at the site was taken, which needn't be the lowest in the cell. Where hops were searched, it then settled, step by step, into any lower minimum that it reaches with its electrons kept, either over less than 0.2 eV or, if that minimum is no hop away, by a way no higher than its lowest hop. Values are for the settled form unless they say otherwise. H was searched throughout one sphere, of radius 3.5 Å about an O, so its forms lie at different places. At +1 it's a hydroxyl. At −1 it was searched as H⁻ on metal, and separately as a hydroxyl beside two electrons that metals trap within 4.2 Å of the H, and a level takes the lower of those in each method unless it says otherwise. That second search mostly began by drawing two metals together as the O between them made way. It had no learned potential, hops or settling, so how fast its form arises is unknown, and charge 0 wasn't started from it. A formation energy has the Fermi level at the conduction edge, counts O from ½O₂ and H from ½H₂ at rest, and has Kumagai and Oba's correction for a charge's images. A level (q/q′) is the Fermi level at which those charges tie. Levels are counted from the same method's conduction edge in the perfect cell, with its atoms at rest, so a negative one is in the gap and a positive one in the band. That edge is at Γ, from a 2×2×2 mesh. Electrons that spread over more than a quarter of the atoms are the band's, and give no value. Atoms' shares and charges, lengths and harmonic wavenumbers are r²SCAN's. A free energy adds the ideal gas and three modes for each atom that comes or goes, and no other change in the film's vibrations or edges. To see whether the glass itself had relaxed, each full shell's form was undone, with any missing O put back in the best of up to 25 holes. A form one hop away wasn't, and may include such a gain. It's the end of one of the lowest few hops, and others may end lower. In, Ga and Zn count as bonded to O within 2.65, 2.35 and 2.5 Å, and to H within 2.45, 2.2 and 2.25. A bond to O is broken or made if it passes that by 0.15 Å on both sides. Coordinates are in Å from the O, the vacant site, the H or the middle of two H.", "film's_making": "The film is modelled by 8 cubic, periodic and stoichiometric cells of 162 atoms, with no surface and no hydrogen of their own. A learned potential cooled each from a melt, at 30 K/ps from 1,900 to 700 K, at no pressure. Most compositions were cooled more slowly, but those like this one then tend to crystallise. r²SCAN relaxed the cells to zero pressure, though a cube keeps a shear stress of about 1 GPa, and aged them: it put a vacancy (neutral, and +2) or a proton at each O, or a hydride beside each metal atom, relaxed, undid that and relaxed again, and kept any form that was over 0.04 eV lower with no O–O or metal–metal bond. A wider search can still find lower ones. A sputtered or ALD film isn't made so, and its structure may differ.", "known_errors": "At 34 sites r²SCAN's search was repeated with twice the effort and another seed. Of their 60 forms, 49 kept their energy within 0.05 eV. Seven came out lower, by up to 0.4 eV (about 30% of r²SCAN's gap), and four higher, by up to 0.75. Forms in five compositions were relaxed again in cells eight times as large, in r²SCAN at the lower cutoff and with no new search. Some bare vacancies then gave their electrons to the band, and fell by 0.4 to 1.5 eV (30% of r²SCAN's gap or more), so the small cell can hold forms that a film wouldn't. They were all three neutral ones whose filled level lay within 0.3 eV of the conduction edge, three of 13 from there to 0.7, and seven of nine at +1 within 0.6, but none of 13 deeper forms. With electrons kept at the defect, 39 levels moved by 0.05 eV (root mean square; 4% of that gap), and 81 formation energies by 0.06, but 20 others, in which more than five atoms move over 0.5 Å, by 0.18 (15%). At the same structures, 16 r²SCAN levels differed in VASP by 0.04 eV, and 40 formation energies by 0.07 (root mean squares; 3 and 5% of the gap). From each method's conduction edge, 29 levels lay on average 0.57 eV higher in r²SCAN than in the RPA with G₀W₀'s edge, and 0.40 higher in HSE06 (19 and 14% of G₀W₀'s gap). DD-PBE0's and HISS's differed from the RPA's by 2 and 5% of it (root mean squares), though their gaps are 17% wider. Those tests were made before the hydroxyl was searched at −1. With about twice the starts its energy stayed within 0.05 eV at 17 of 24 sites, fell at six, by up to 0.3 eV (about 25% of r²SCAN's gap), and rose at one, by 0.4. A site then also starts from the whole cell's other minima, which lowered about one in eight, by a median of 0.3 eV and up to 1.2. Others may be missed by as much. In cells eight times as large, 20 forms with two electrons trapped beside one H were relaxed again too. Five of the nine whose filled level lay over r²SCAN's conduction edge or within 0.3 eV of it gave them to the band, but none of 11 deeper ones. With their electrons kept, their levels moved by 0.05 eV (root mean square; 3% of r²SCAN's gap). With the hydroxyl, 13 r²SCAN levels differed in VASP by 0.02 eV (2% of the gap), and 11 lay on average 0.57 eV over the RPA's, HSE06's 0.36 over, DD-PBE0's 0.04 under and HISS's 0.06 over (19, 12, 1 and 2% of G₀W₀'s gap). The correction for images puts its whole charge at the H, which by a model of two point charges lowers its level by about 0.02 eV.", "lab_check": "We found no measured thermodynamic level or formation energy of this defect in an amorphous film, so those and their trends with composition are unchecked. r²SCAN and HSE06 make H a shallow donor in crystalline ZnO, In₂O₃ and β-Ga₂O₃, as H or muonium is observed to be, while DD-PBE0 and HISS put its (+1/−1) level 0.3 eV under β-Ga₂O₃'s conduction edge. In dense amorphous InGaZnO₄ each method makes the lowest H⁺ stabler than the lowest H⁻ up to the conduction edge, in all eight cells, and in HSE06 no neutral atom was stable at any of 58 sites, as measured carriers and muons imply. A hydroxyl beside two trapped electrons, which was searched after that check, is stabler than the cell's lowest H⁺ at the edge in one of them in DD-PBE0 and HISS, and in none in r²SCAN or HSE06. With no bar set, H⁻'s filled level there (at the 50 or so sites where it stood out from the valence band) was on average 27% shallower in HSE06 than a measured state that grows with H but may be OH's, and 3 to 6% deeper in HISS and DD-PBE0. Five of hydrogen's harmonic wavenumbers in crystalline ZnO and In₂O₃ were 5.3% from measured ones in r²SCAN (root mean square, with the stretches' anharmonicity taken out), which just misses our bar of 5%. HSE06's gap of amorphous InGaZnO₄ is 21% under measured ones, and DD-PBE0's and HISS's are 8 to 9% over.", "cell": {"atoms": "In18 Ga18 Zn36 O90", "side_Å": 12.91, "film's_density_g/cm³": 5.67}, "site": "cell 7, site 139, an O that was chosen at random, apart from its cell's others", "cell's_gap_eV": {"r²SCAN": 1.4, "HSE06": 2.58, "DD-PBE0": 3.57, "HISS": 3.47, "HSE06, relaxed": 2.64}, "calculated_static_permittivity_in_the_correction": 11.5, "charges": [{"charge": "+1", "starting_structures": "54, of which 8 went to another place or bonding", "hydrogen_is": "a hydroxyl", "hydrogen": [{"nearest_O_Å": 0.982, "next_O_Å": 2.07, "between_those_O_Å": 3.01, "nearest_O's_metals": "Ga at 1.93 Å (4 O), Zn at 2.06 Å (4 O), In at 2.31 Å (6 O)", "Bader_charge_e": 0.61}], "from_the_chosen_site_Å": 2.64, "film's_change": {"furthest_move": "O by 0.37 Å", "bonds_broken": "1 In–O"}, "atoms_within_3.5_Å_xyz": "H 0.00 0.00 0.00; O -0.65 -0.64 0.37; O 1.40 0.85 -1.25; Ga -2.20 -0.61 -0.78; Zn -1.31 0.08 2.18; O -1.67 0.82 -1.79; Ga 2.36 -0.71 -1.11; Zn 0.07 0.85 -2.70; In -0.34 -2.85 -0.22; O 1.35 -2.28 -1.22; Zn -1.89 2.38 -0.48; O -2.33 1.58 1.28; O 0.30 0.65 3.07; O -1.92 -2.11 -1.81", "H's_wavenumbers_cm⁻¹": [3439, 989, 939], "formation_energy_eV": {"r²SCAN": -0.51, "HSE06": -0.26, "DD-PBE0": 0.16, "HISS": 0.11, "HSE06, relaxed": -0.23}, "of_which_the_images'_correction_in_r²SCAN_eV": 0.15, "a_lower_form_one_hop_away": {"hop": "the proton moves to another O", "barrier_in_r²SCAN_eV": 0.95, "formation_energy_eV": {"r²SCAN": -0.62, "HSE06": -0.4, "DD-PBE0": 0.02, "HISS": -0.06, "HSE06, relaxed": -0.37}}, "to_add_for_a_free_energy_eV": {"for its H, against 0.05 bar of H₂": {"250 °C": 0.58}}}, {"charge": "0", "searched_without": "any start from the hydroxyl beside trapped electrons, which with one electron may be a form too, and the lowest", "starting_structures": "2, of which 1 trapped their charge elsewhere in the film and 1 gave electrons to the conduction band", "no_form": "r²SCAN found none here, and the hybrids weren't tried."}, {"charge": "−1", "searched_as": "H⁻ on metal", "starting_structures": "45, of which 13 went to another place or bonding and 6 gave electrons to the conduction band", "hydrogen_is": "H on metal", "hydrogen": [{"nearest_O_Å": 2.483, "its_metals": "Zn at 1.63 Å (3 O), In at 1.87 Å (5 O)", "Bader_charge_e": -0.42}], "from_the_chosen_site_Å": 3.12, "film's_change": {"furthest_move": "O by 1.38 Å", "move_over_0.5_Å": "2 O and 1 Ga", "bonds_broken": "1 In–O, 1 Ga–O and 1 Zn–O", "bonds_made": "1 Ga–O and 1 Zn–O"}, "atoms_within_3.5_Å_xyz": "H 0.00 0.00 0.00; Zn 1.45 0.64 -0.39; In -1.40 -0.63 -1.07; O -0.05 -2.40 -0.62; O -0.97 2.23 -0.52; Ga -0.30 -2.24 1.18; O 0.79 -1.17 2.21; O -2.02 -1.58 1.01; O 1.64 0.99 -2.21; Ga 0.08 2.86 0.88; O 1.82 2.40 0.54; O 2.98 -0.02 0.69; O -0.34 1.97 2.41; O -1.13 0.35 -2.93; Ga 2.56 -1.46 1.73; O -3.26 0.36 -1.08", "H's_wavenumbers_cm⁻¹": [1642, 927, 758], "highest_filled_Kohn–Sham_level_with_over_8%_on_H,_where_near_or_over_the_valence_edge_eV": {"HSE06": -2.25, "DD-PBE0": -3.24, "HISS": -3.12, "HSE06, relaxed": -2.29}, "formation_energy_eV": {"r²SCAN": 0.85, "HSE06": 0.67, "DD-PBE0": 0.25, "HISS": 0.32, "HSE06, relaxed": 0.64}, "of_which_the_images'_correction_in_r²SCAN_eV": 0.11, "to_add_for_a_free_energy_eV": {"for its H, against 0.05 bar of H₂": {"100 °C": 0.32}}}, {"charge": "−1", "searched_as": "a hydroxyl beside two trapped electrons", "starting_structures": "101, of which 60 gave electrons to the conduction band, 16 went to another place or bonding and 1 trapped their charge elsewhere in the film", "hydrogen_is": "a hydroxyl", "hydrogen": [{"nearest_O_Å": 0.987, "next_O_Å": 1.99, "between_those_O_Å": 2.96, "nearest_O's_metals": "Zn at 2.01 Å (4 O), Zn at 2.02 Å (4 O), Zn at 2.03 Å (3 O)", "Bader_charge_e": 0.61}], "trapped_electrons": {"of_the_highest_filled_level": "Zn with 3 O has 17% (and gains 0.38 e), In with 5 O has 16% (and gains 0.48 e)", "closest_of_those_metals": "Zn–In at 2.77 Å, against 3.24 in the perfect film"}, "from_the_chosen_site_Å": 3.14, "film's_change": {"furthest_move": "O by 1.35 Å", "move_over_0.5_Å": "4 O, 1 Ga and 1 Zn", "bonds_broken": "1 Ga–O and 1 Zn–O", "bonds_made": "1 Ga–O and 1 Zn–O"}, "atoms_within_3.5_Å_xyz": "H 0.00 0.00 0.00; O -0.20 0.97 0.00; O 0.01 -1.97 -0.29; Zn -1.49 1.06 -1.55; Zn -0.88 1.30 1.88; Zn 1.43 1.99 -0.55; O 1.76 0.50 -1.85; Zn 1.33 -2.21 1.10; In 0.55 -1.49 -2.48; O -2.08 -1.55 1.62; O 0.86 0.79 2.83; O -1.05 -0.19 -2.89; O 2.82 -0.87 0.98; Ga -1.41 -2.86 0.55; Zn 2.67 0.80 2.07", "H's_wavenumbers_cm⁻¹": [3331, 1023, 922], "trapped_electrons'_Kohn–Sham_level_eV": {"r²SCAN": 0.22, "HSE06": -0.12, "DD-PBE0": -0.88, "HISS": -0.36, "HSE06, relaxed": -0.55}, "formation_energy_eV": {"r²SCAN": 0.88, "HSE06": 0.75, "DD-PBE0": 0.43, "HISS": 0.8, "HSE06, relaxed": 0.66}, "of_which_the_images'_correction_in_r²SCAN_eV": 0.06, "relaxed_at_+1,_in_r²SCAN_at_the_lower_cutoff": {"over_the_form_given_at_+1_eV": 0.11, "film's_furthest_atom_from_its_first_place_Å": 1.33}}], "level_(+1/−1)_from_the_conduction_edge_eV": {"r²SCAN": 0.68, "HSE06": 0.46, "DD-PBE0": 0.04, "HISS": 0.11, "HSE06, relaxed": 0.43}, "that_level_with_each_form_at_−1_eV": {"searched as H⁻ on metal": {"r²SCAN": 0.68, "HSE06": 0.46, "DD-PBE0": 0.04, "HISS": 0.11, "HSE06, relaxed": 0.43}, "searched as a hydroxyl beside two trapped electrons": {"r²SCAN": 0.7, "HSE06": 0.5, "DD-PBE0": 0.13, "HISS": 0.34, "HSE06, relaxed": 0.45}}, "that_level_with_the_lower_forms_one_hop_away_eV": {"r²SCAN": 0.74, "HSE06": 0.53, "DD-PBE0": 0.12, "HISS": 0.19, "HSE06, relaxed": 0.5}, "stable_charge_at_the_conduction_edge,_before_any_hop": {"r²SCAN": "+1", "HSE06": "+1", "DD-PBE0": "+1", "HISS": "+1", "HSE06, relaxed": "+1"}, "those_methods_agree_on_it": true, "notes": ["In the first form at −1, the film doesn't go back once the defect is undone, but in r²SCAN stays 0.34 eV over where it began.", "In the second form at −1, in r²SCAN and HSE06, the highest filled level lies over the conduction edge or within 0.3 eV of it, so in a larger cell the band may take its electrons.", "In the second form at −1, a start whose charge was trapped further off, and so doesn't count as this defect's, lay 0.2 eV lower in the search.", "In the second form at −1, the film doesn't go back once the defect is undone, but in r²SCAN stays 0.34 eV over where it began."], "note_on_the_runs": "A run of rough relaxations has up to four, with the time of all and the steps of the longest.", "run_times": ["rough r²SCAN relaxations of a search, in our DFT code, 31 runs (162 to 163 atoms): 50 to 652 s each on 8 vCPUs (AMD EPYC).", "relaxations with a learned potential, and not DFT, 2 runs (163 atoms): 7 to 8 s each on one shared H100.", "r²SCAN relaxation and single point, in our DFT code, 5 runs (162 to 163 atoms): 175 to 587 s each on 8 vCPUs (AMD EPYC, Intel Xeon).", "single points in HSE06, DD-PBE0, HISS, with the search for lower states, in our DFT code, 3 runs (162 to 163 atoms): 38 to 45 s each on one H200.", "HSE06 relaxation and single point, in our DFT code, 3 runs (162 to 163 atoms): 20 to 35 s each on one H200.", "r²SCAN force constants by finite differences, in our DFT code, 3 runs (163 atoms): 181 to 349 s each on 8 vCPUs (AMD EPYC).", "the molecule H₂ in each method, in our DFT code (2 atoms): 43 s on one H200.", "rough r²SCAN relaxations of a search, in our DFT code, 28 runs (162 to 163 atoms): 138 to 2,144 s each on 4 vCPUs (AMD EPYC, Intel Xeon).", "single points in HSE06, DD-PBE0, HISS, with the search for lower states, in our DFT code (163 atoms): 44 s on one H100.", "HSE06 relaxation and single point, in our DFT code (163 atoms): 27 s on one H100.", "r²SCAN relaxation and single point, in our DFT code (162 atoms): 19 s on one H200.", "single points in r²SCAN, HSE06, DD-PBE0, HISS, with the search for lower states, in our DFT code (162 atoms): 115 s on one H200.", "single points in HSE06, with the search for lower states, in our DFT code (162 atoms): 37 s on one H200."]}